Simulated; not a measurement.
{"formula": "FePt8", "space_group": "I4/mmm", "property": "magnetic moments under pressure", "method": {"name": "r²SCAN, from cells of slightly less and more volume with the shape and atoms relaxed, at 0 K", "program": "dft", "known_error": "In our tests of r²SCAN on three strongly magnetic metals, the net moment's fall with pressure was within 12% of the measured one in two of them, but three times too small in YFe₂, and in 29 crystals whose d ln m/d ln V was 1 or more, another meta-GGA found no magnetic order in half, and typically differed by a factor of two in the rest."}, "notes": ["The values leave out spin–orbit coupling.", "The remaining notes are on the crystal's structure and ground state.", "r²SCAN can give a metal moments that are too large, or that the real one lacks, and can choose the wrong order."], "structure": {"cell": {"a": 8.317, "c": 3.908}, "sites": [["Fe", "2a", 0, 0, 0], ["Pt", "8h", 0.3377, 0.3377, 0], ["Pt", "8i", 0.3289, 0, 0]], "relaxed_in": "r²SCAN", "starting_structure": "a calculated one, made by putting other elements into a structure from the Materials Project or the Crystallography Open Database and relaxing it with the learned potential PET-OMat"}, "values": {"log_moment_slope_with_log_volume": 0.91, "hydrostatic_bulk_modulus_GPa": 260}, "ground_state": {"method": "r²SCAN", "program": "dft", "energy_above_hull_meV_per_atom": 0, "magnetic_order": "ferromagnetic"}, "notes_on_the_results": {"notes": ["With 2% less and more volume (steps of 0.02 in ln V), and the shape and atoms relaxed, in the same magnetic order, the pressure changes by +5.47 and −4.91 GPa, which is a bulk modulus of 260 GPa. Each 1% of volume changes a by 0.34% and c by 0.32%.", "The integral of the spin density's size, which is 0.73 μB per atom, changes by −1.77% when squeezed and by +1.86% when stretched, so d ln m/d ln V is 0.91. The net moment changes by −0.101 and +0.106 μB per formula unit."]}, "run_times": {"this_property": ["r²SCAN relaxation in a fixed cell, 7 runs (9 atoms, 648 k-points, spin-polarised): from 14 s (1 step) to 25 s (3 steps) on 16 vCPUs (AMD EPYC), summing to 2.2 min."]}}